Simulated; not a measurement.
{"formula": "AgCd2PuO6", "space_group": "R3", "property": "altermagnetism and spin splitting", "method": {"name": "r²SCAN+U (U = 1 eV on Pu)", "program": "dft", "known_error": "Its classing of a given order agreed with a second analysis for all 137 antiferromagnets in our tests, so it is as sure as the calculated order and structure."}, "notes": ["The values leave out spin–orbit coupling.", "The remaining notes are on the crystal's structure and ground state.", "The moments on plutonium are the spins alone, without the orbital moment, which opposes the spin and is usually as large or larger. The real moments on plutonium, and their order, may be quite different, or they may vanish.", "r²SCAN+U can choose the wrong magnetic order, or give one to a crystal that really has none."], "structure": {"cell": {"a": 5.674, "c": 15.051}, "sites": [["Ag", "3a", 0, 0, 0], ["Cd", "3a", 0, 0, 0.2091], ["Cd", "3a", 0, 0, 0.722], ["Pu", "3a", 0, 0, 0.5112], ["O", "9b", 0.0081, 0.7241, 0.5944], ["O", "9b", 0.0438, 0.3517, 0.1055]], "relaxed_in": "r²SCAN+U (U = 1 eV on Pu)", "starting_structure": "a calculated one from the Alexandria database"}, "values": {"is_altermagnet": false, "largest_spin_moment_within_a_sphere_μB": 1.49}, "ground_state": {"method": "r²SCAN+U", "program": "dft", "energy_above_hull_meV_per_atom": 129, "magnetic_order": "antiferromagnetic"}, "notes_on_the_results": {"notes": ["In the calculated order, spins are parallel out to 5.67 Å, and opposed in all of the Pu–Pu pairs at 5.99 Å and in all at 8.25 Å. The real crystal's pattern can be another.", "It isn't an altermagnet, since a translation takes one spin's atoms to the other's, which makes the two spins' bands the same at every k-point. None of the orders that were searched is one."]}}